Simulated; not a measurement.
{"what": "The least recoil energy that knocks Cl off a surface, as in sputtering and in the ion step of plasma atomic layer etching", "surface": "bare MgO(100), then modified (O replaced by 2 Cl: 1 in the cell, or 0.7 per nm²)", "kick": "It's given to the Cl atom, along the outward normal.", "series": "Other records change the material, its ending, the modifier, its coverage, the kicked atoms or the angle.", "method": "Born–Oppenheimer molecular dynamics in plane-wave PAW DFT, with r²SCAN in VASP, a cutoff of 400 eV and no dipole correction. It has Γ alone, Gaussian smearing of 0.08 eV, whose free energy it follows, and the PAW files Cl, Mg and O.", "search": "The kicked atoms are given one common velocity, and the rest start still, at 0 K. Velocity Verlet moves them on VASP's forces, with no thermostat and a time step that keeps each move under about 0.1 Å. As bonds stretch, the electrons are solved again from spin-polarised starts, and a lower state is taken. A trial near the threshold then goes back to about where that state became the lower. The energy that it still gains is added to the outward motion of the kicked atoms and their ligands. A trial ends once the leading atom has turned back, or has come clear, with whatever it carries, by 2.5 Å more than the covalent radii's sum and at least 4 Å, or by 0.8 Å less once it's over the whole slab and pulled by under 0.2 eV/Å. One that does neither in 1.6 ps or 700 steps, or that nears the slab's next image, counts as not leaving. One that is clear counts as leaving if it has energy to spare. That is its kinetic energy along the normal, less the binding that remains and the numerical drift of the total energy, of which a hot molecule, or one with atoms that weren't kicked, is charged only its rise's share. The binding comes from the slab and the fragment calculated apart, each neutral and as it stands. Kicks are tried until one that takes it off and one that doesn't lie within 6%. That assumes that a stronger kick never does less, which can fail where the atom runs into others or can take them with it. Where that seemed likely, a weaker kick was tried too.", "limits": "This is one site and one direction, and counts only the first flight. What leaves is taken to be neutral, and the electrons stay in their lowest state that was found. Their total spin is free to change, which a real flight may be too quick for, and would then cost more. There are no vibrations, which would spread the threshold, and no spin–orbit coupling, which would lower it for a heavy open-shell atom. It isn't the ion energy at which sputtering begins, since an ion passes on only part of its energy, and that has to be turned outwards.", "check_against_measurements": "Three thresholds in r²SCAN were checked against electron-beam damage. A threshold's largest part is the energy to free an atom, which was checked by 24 elements' cohesive energies, without zero-point or spin–orbit terms. In r²SCAN those are a mean of 0.36 eV (6%) off, and the differences between elements 0.51 eV (25%), of which 94% have the right sign. The three thresholds meet the marks that were set beforehand, and those differences miss theirs, of 20%. Neither check has a surface of this sort, so it's unchecked.", "slab": "Mg₄₈Cl₂O₄₇, over 141 Å². The slab was cut from the bulk crystal, with 3 planes, of which the lowest is held. Its back is bare and relaxed. The modified layer is the lowest, in r²SCAN+rVV10 in our DFT code, of those that learned potentials proposed after 6,086 trial structures. A plasma leaves a layer that is less ordered, and often thicker. Its lattice is r²SCAN+rVV10's, from our DFT code. Its free atoms were relaxed in r²SCAN in VASP, to a largest force of 0.04 eV/Å.", "threshold_in_r²SCAN": {"eV": 5.19, "between_eV": [5.112, 5.393], "found": "where the spare energy vanishes, by interpolation", "the_Cl_leaves_just_above_it_as": "Cl", "ratio_to_the_frozen_removal_energy": 0.96}, "doubts": ["Some of these results are doubtful; see the notes after them."], "the_kicked_atoms": {"about": "In r²SCAN, before the kick. Bonds are judged by distance, up to 1.25 times the covalent radii's sum, but none is counted between a compound's cations, and only one for an H on a non-metal. Bader's charges scatter by about 0.1 e between like atoms.", "kicked_mass_Da": 35.5, "depth_of_the_Cl_under_the_highest_atom_Å": 0.0, "bonds_to_the_rest_Å": {"Cl–Mg": [2.57, 2.59]}, "Bader_charges_e": {"the_kicked_Cl": -0.89, "mean_of_the_atoms_that_hold_it": {"Mg": 1.69}}, "the_slab's_gap_on_these_k_points_eV": 3.77}, "frozen_removal_energy": {"about": "The energy to take the kicked atoms far away with every atom frozen, theirs and the slab's, as single points on the r²SCAN structure. The slab and the free atoms are each neutral, and each the lowest that a few starting spins led to. The other methods start from r²SCAN's electronic states, and only rVV10 has long-range dispersion. Nothing relaxes, so it's more than a desorption energy.", "eV": {"r²SCAN": 5.38, "r²SCAN+rVV10": 5.42, "PBEsol": 5.27, "RPBE": 4.93, "HSE06": 5.3}, "the_methods": "agree that it costs energy", "spread_eV": 0.49, "spread_%_of_r²SCAN's": 9.1, "moments_in_r²SCAN_μB": {"free Cl": 1, "the slab that is left": 1.0}}, "trials_in_r²SCAN": [{"kick_eV": 5.112, "outcome": "Cl comes clear, but would fall back", "after_fs": 54, "steps_calculated": 28, "highest_rise_Å": 2.49, "kinetic_energy_along_the_normal_eV": 2.94, "binding_that_remains_eV": 2.97, "spare_eV": -0.08, "drift_of_the_total_energy_%_of_the_kick": 0.9}, {"kick_eV": 5.393, "outcome": "Cl leaves", "after_fs": 53, "steps_calculated": 28, "highest_rise_Å": 2.49, "kinetic_energy_along_the_normal_eV": 3.21, "binding_that_remains_eV": 2.97, "spare_eV": 0.2, "drift_of_the_total_energy_%_of_the_kick": 0.7}, {"kick_eV": 7.831, "outcome": "Cl leaves", "after_fs": 42, "steps_calculated": 28, "highest_rise_Å": 2.51, "kinetic_energy_along_the_normal_eV": 5.58, "binding_that_remains_eV": 2.97, "spare_eV": 2.57, "drift_of_the_total_energy_%_of_the_kick": 0.4}], "the_slowest_flight_that_left": {"about": "In r²SCAN, after the kick of 5.393 eV. The rise, the kinetic energy and the pull are along the normal, for the centre of mass of the kicked atoms with any ligands that hung on them, less any that have broken away. Their moment is that within the PAW spheres, which hold only part of it.", "columns": ["fs", "rise_Å", "kinetic_energy_eV", "the_cell's_potential_energy_eV", "pull_back_eV_per_Å", "moment_μB"], "rows": [[9.72, 0.52, 4.98, 0.41, 1.24, 0.0], [20.41, 1.06, 4.3, 1.03, 1.17, 0.0], [29.93, 1.5, 3.84, 1.44, 0.88, 0.0], [42.03, 2.04, 3.44, 1.85, 0.59, 0.0]], "hardest_pull_eV_per_Å": 1.3, "at_a_rise_of_Å": 0.79, "as_Cl_comes_clear": {"angle_from_the_normal_deg": 1, "kinetic_energy_of_its_sideways_motion_eV": 0.0, "kinetic_energy_of_the_slab_eV": 0.13, "largest_move_of_an_atom_of_the_slab_Å": 0.25}}, "least_energy_of_a_particle_that_could_give_the_kick": {"about": "By the kinematics of one elastic head-on collision, from the r²SCAN threshold. They hold only for one direct hit from behind the atom, as by an electron that has crossed a thin foil, and aren't thresholds for a plasma's ions.", "an_ion_eV": {"He": 14.2, "Ne": 5.61, "Ar": 5.21, "Kr": 6.21, "Xe": 7.75}, "an_electron_keV": 77.9}, "tests_of_the_method": {"The frozen removal energy in r²SCAN on a shifted 2×2 mesh": {"eV": 5.47, "difference_eV": 0.09, "difference_%": 1.7}}, "structure": {"about": "In Å, with atoms counted from 0.", "cell": [[11.866, 0.0, 0.0], [0.0, 11.866, 0.0], [0.0, 0.0, 20.7]], "symbols": ["Mg", "Mg", "Mg", "Mg", "Mg", "Mg", "Mg", "Mg", "Mg", "Mg", "Mg", "Mg", "Mg", "Mg", "Mg", "Mg", "O", "O", "O", "O", "O", "O", "O", "O", "O", "O", "O", "O", "O", "O", "O", "O", "Mg", "Mg", "Mg", "Mg", "Mg", "Mg", "Mg", "Mg", "Mg", "Mg", "Mg", "Mg", "Mg", "Mg", "Mg", "Mg", "O", "O", "O", "O", "O", "O", "O", "O", "O", "O", "O", "O", "O", "O", "O", "O", "Mg", "Mg", "Mg", "Mg", "Mg", "Mg", "Mg", "Mg", "Mg", "Mg", "Mg", "Mg", "Mg", "Mg", "Mg", "Mg", "O", "O", "O", "O", "O", "O", "O", "O", "O", "O", "O", "O", "O", "O", "O", "Cl", "Cl"], "positions": [[11.847, 11.859, 2.04], [11.847, 2.96, 2.04], [11.847, 5.926, 2.04], [11.847, 8.892, 2.04], [2.948, 11.859, 2.04], [2.948, 2.96, 2.04], [2.948, 5.926, 2.04], [2.948, 8.892, 2.04], [5.915, 11.859, 2.04], [5.915, 2.96, 2.04], [5.915, 5.926, 2.04], [5.915, 8.892, 2.04], [8.881, 11.859, 2.04], [8.881, 2.96, 2.04], [8.881, 5.926, 2.04], [8.881, 8.892, 2.04], [1.464, 1.476, 2.0], [1.464, 4.442, 2.0], [1.464, 7.408, 2.0], [1.464, 10.375, 2.0], [4.431, 1.476, 2.0], [4.431, 4.442, 2.0], [4.431, 7.408, 2.0], [4.431, 10.375, 2.0], [7.397, 1.476, 2.0], [7.397, 4.442, 2.0], [7.397, 7.408, 2.0], [7.397, 10.375, 2.0], [10.364, 1.476, 2.0], [10.364, 4.442, 2.0], [10.364, 7.408, 2.0], [10.364, 10.375, 2.0], [1.471, 1.479, 4.142], [1.479, 4.458, 4.116], [1.471, 7.403, 4.12], [1.485, 10.36, 4.111], [4.455, 1.494, 4.13], [4.454, 4.435, 4.134], [4.434, 7.404, 4.109], [4.436, 10.375, 4.116], [7.399, 1.509, 4.154], [7.389, 4.428, 4.121], [7.389, 7.4, 4.112], [7.38, 10.365, 4.108], [10.339, 1.493, 3.996], [10.328, 4.422, 4.168], [10.362, 7.402, 4.106], [10.362, 10.372, 4.133], [11.819, 11.889, 4.177], [11.818, 2.929, 4.186], [11.846, 5.915, 4.13], [11.852, 8.898, 4.121], [2.939, 11.857, 4.125], [2.936, 2.961, 4.126], [2.945, 5.929, 4.119], [2.948, 8.891, 4.116], [5.915, 11.85, 4.116], [5.911, 2.959, 4.12], [5.902, 5.941, 4.103], [5.911, 8.893, 4.112], [8.921, 11.87, 4.158], [8.912, 2.931, 4.133], [8.894, 5.935, 4.109], [8.883, 8.899, 4.117], [11.978, 11.73, 6.236], [11.956, 3.087, 6.25], [11.842, 5.949, 6.206], [11.849, 8.86, 6.194], [2.987, 11.859, 6.201], [2.985, 2.966, 6.203], [2.963, 5.932, 6.204], [2.964, 8.881, 6.199], [5.901, 11.87, 6.201], [5.905, 2.977, 6.422], [5.91, 5.932, 6.198], [5.907, 8.882, 6.196], [8.748, 11.736, 6.225], [8.62, 3.105, 6.594], [8.862, 5.948, 6.182], [8.87, 8.862, 6.191], [1.49, 4.473, 6.249], [1.463, 7.409, 6.241], [1.499, 10.34, 6.245], [4.424, 1.472, 6.246], [4.429, 7.415, 6.235], [7.432, 1.418, 6.169], [7.372, 4.543, 6.125], [7.397, 7.426, 6.227], [7.37, 10.332, 6.234], [10.364, 7.412, 6.232], [10.369, 10.384, 6.237], [4.433, 10.375, 6.235], [1.451, 13.339, 6.244], [4.418, 4.452, 6.243], [10.355, 4.426, 6.286], [7.105, 3.057, 8.696], [10.399, 1.438, 7.411]], "held_atoms": [0, 1, 2, 3, 4, 5, 6, 7, 8, 9, 10, 11, 12, 13, 14, 15, 16, 17, 18, 19, 20, 21, 22, 23, 24, 25, 26, 27, 28, 29, 30, 31], "kicked_atoms": [95], "direction_of_the_kick": [0, 0, 1], "moves_of_over_0.2_Å_by_the_end_of_the_trial_at_5.393_eV": {"O 85": [-0.03, 0.09, 0.18], "O 86": [-0.04, -0.08, 0.23], "Cl 95": [0.02, 0.0, 2.49]}}, "notes_on_the_results": {"doubts": ["At 5.393 eV, Cl came clear with no moment, though it has an odd number of electrons when neutral. So it's probably an ion there, and the binding that remains, 2.97 eV (55% of the kick), includes the cost of making it neutral. As an ion, it may leave after a weaker kick."]}, "run_times": ["r²SCAN relaxation in VASP (97 atoms): 360 s on 16 vCPUs (AMD EPYC).", "single point in VASP (r²SCAN), 7 runs (96 to 97 atoms): 67 to 852 s each on 16 vCPUs (AMD EPYC, Intel Xeon).", "single points of a free atom or molecule in VASP, in several spin states (r²SCAN) (1 atoms): 31 s on 16 vCPUs (AMD EPYC).", "a leg of a r²SCAN trajectory in VASP, 3 runs (97 atoms): 2,371 to 2,742 s each on 16 vCPUs (AMD EPYC, Intel Xeon).", "single points in VASP (r²SCAN, r²SCAN+rVV10, PBEsol, RPBE), 2 runs (96 to 97 atoms): 193 to 327 s each on 16 vCPUs (AMD EPYC, Intel Xeon).", "single points of a free atom or molecule in VASP, in several spin states (r²SCAN, r²SCAN+rVV10, PBEsol, RPBE) (1 atoms): 41 s on 16 vCPUs (AMD EPYC).", "r²SCAN single point in VASP, with Bader's charges by critic2 (97 atoms): 132 s on 16 vCPUs (AMD EPYC).", "single points in VASP (r²SCAN, HSE06), 2 runs (96 to 97 atoms): 292 to 701 s each on 16 vCPUs (AMD EPYC).", "single points of a free atom or molecule in VASP, in several spin states (r²SCAN, HSE06) (1 atoms): 42 s on 16 vCPUs (Intel Xeon)."]}